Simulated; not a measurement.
{"formula": "HfCo4Ni", "space_group": "F-43m", "property": "magnetocrystalline anisotropy and orbital moments", "method": {"name": "r²SCAN with spin–orbit coupling, by second variation with a local stand-in for r²SCAN's exchange–correlation kernel in the spins' response", "program": "dft", "known_error": "We haven't tested its orbital moments against measurements."}, "notes": ["Orbital moments are means over a site's atoms, within atomic spheres, in second variation, and positive where parallel to the atom's spin.", "The finest k-mesh has 512 points, with 53 empty bands and a smearing of 0.1 eV.", "The remaining notes are on the crystal's structure and ground state.", "r²SCAN puts the magnetic metals Cr, Fe and Co too low in energy beside many of their compounds, so one that has been made can seem unstable, most of all where that element is among its competing phases.", "r²SCAN can give a metal moments that are too large, or that the real one lacks, and can choose the wrong order."], "values": {"anisotropy_constant_MJ_per_m3": null, "spin_magnetisation_T": 1.03, "orbital_moments_μB": {"spins along a": {"Hf": -0.022, "Co": 0.083, "Ni": 0.051}}}, "structure": {"cell": {"a": 6.674}, "sites": [["Hf", "4a", 0, 0, 0], ["Co", "16e", 0.6244, 0.6244, 0.6244], ["Ni", "4c", 0.25, 0.25, 0.25]], "relaxed_in": "r²SCAN", "starting_structure": "a calculated one from the Alexandria database"}, "ground_state": {"method": "r²SCAN", "program": "dft", "energy_above_hull_meV_per_atom": 97, "magnetic_order": "ferromagnetic"}, "notes_on_the_results": {"notes": ["Spin–orbit coupling is added to the collinear state by second variation. In r²SCAN the spin moments within atomic spheres are Hf −0.33, Co 1.76, Ni 0.61 μB.", "The crystal and its order are cubic, so to second order in the coupling no direction is favoured. The fourth-order constant that is left isn't calculated. In a metal it is usually some hundredths of a MJ/m³, but can be much more where an atom has a large orbital moment."]}, "run_times": {"this_property": ["r²SCAN single point with force-theorem magnetic anisotropy (6 atoms, 8×8×8 k-mesh, spin-polarised): 1.8 min on 4 vCPUs (Intel Xeon)."]}}